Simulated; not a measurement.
{"formula": "LaZnSbO", "space_group": "P4/nmm", "property": "point defect", "of": {"defect": "F on O's site"}, "method": {"name": "HSE06 supercell at one k-point, with the atoms held where r²SCAN left them after a search in PBEsol, and corrected for its size", "program": "VASP 6.6.1, with our DFT code for the band gap and the permittivities, and pydefect 0.10.1 for the correction"}, "notes": ["Charges from +1 to −1 were calculated, in a supercell of 48 atoms whose images lie 9.5 Å apart. There, at one mean-value k-point, away from Γ, VASP relaxed eight defect structures with PBEsol, and then, with r²SCAN, the best at each charge that the defect held. A relaxation stops, often at its first step in the second functional, once it is predicted to gain under 4 meV more in the first or 8 meV in the second, and that gain is counted. One that runs out of steps may have up to 50 meV left. The size correction (after Kumagai and Oba) uses a static permittivity of 24 to 26 by axis, from our DFT code's perturbation theory with r²SCAN. That functional gives this crystal a direct gap of only 0.20 eV, so the permittivity is a rough one, from a coarse k-mesh that avoids the points of high symmetry.", "Only the nearest neighbours are listed, so longer bonds may be left out.", "A shallow level's depth isn't the hybrid's own, since the model takes its mass and permittivity from the study in r²SCAN.", "The remaining notes are on the crystal's structure and ground state.", "With spin–orbit coupling a gap in r²SCAN is usually too narrow, so it needn't be nearer the real one than the gap without."], "caution": "Some of these results are doubtful; see the notes after them.", "values": {"host_band_gap_eV": 0.58, "stable_charges": [1, 0], "further_charges_may_be_stable": true, "transition_levels": [{"charges": "+1/0", "above_valence_band_eV": 0.58, "below_conduction_band_eV": 0.0, "kind": "shallow donor"}]}, "structure": {"origin_choice": 2, "cell": {"a": 4.228, "c": 9.602}, "sites": [["La", "2c", 0.25, 0.25, 0.3796], ["Zn", "2a", 0.75, 0.25, 0], ["Sb", "2c", 0.25, 0.25, 0.8226], ["O", "2b", 0.75, 0.25, 0.5]], "relaxed_in": "r²SCAN", "starting_structure": "a calculated one from the Materials Project"}, "ground_state": {"method": "r²SCAN", "program": "our DFT code", "energy_above_hull_meV_per_atom": 0, "magnetic_order": "none"}, "notes_on_the_results": {"notes": ["VASP then ran HSE06 on two of the defect's structures and on the perfect cell, with the atoms held. Those are the states that were stable in r²SCAN or might become so, and the hybrid hasn't tested any other charge. The valence-band top is the perfect cell's highest level, moved by r²SCAN's step from its k-point to the true top, and the gap of 0.6 eV is HSE06's by our DFT code. Spin–orbit coupling is left out, and may narrow that gap by up to a few tenths of an eV.", "As the Fermi level rises through the gap, the defect's charge goes from +1 to 0. (+1/0) is shallow: no deeper state of its electron was found, and a hydrogen-like model with a calculated band mass of 0.19 free-electron masses binds it by under 0.01 eV. No negative state was found to be stable in the gap.", "Counting from the valence-band top, the study from r²SCAN's energies, in the same gap, has (+1/0) shallow, under 0.01 eV from the conduction-band bottom by a hydrogen-like model.", "At a charge of +1, it has 4 La at 2.53 Å and 4 O at 2.93 to 2.97 Å, where O had 4 La at 2.41 Å and 4 O at 2.99 Å.", "In HSE06 some of the charge is in a band at a charge of 0, so that state is left out.", "At a charge of −1 the extra electrons spread widely from each of the search's usual starting structures that settled in PBEsol, whose conduction band lies too low. So three distorted starting structures were relaxed again at a k-point where that band lies 0.37 eV higher. None gave a settled structure with those electrons localised in the gap. A DX centre isn't ruled out.", "These further numbers aren't settled. A state at a charge of 0 isn't counted, since some of the charge is in a band. If it is counted, then by HSE06's own states, at +1 and 0, (+1/0) lies 0.76 eV inside the conduction band. The energy of so spread an electron depends on the cell. At its one k-point, the perfect crystal's lowest empty level lies 0.96 eV above the conduction-band bottom, and the electron gains up to 0.13 eV by exchange with itself.", "The remaining notes are on the crystal's structure and ground state.", "In r²SCAN, a gap as narrow as this crystal's is often half the real one, or less."], "on_the_method": {"known_error": "Twenty donors' levels were 0.13 eV from measured ones on average, but the eight deeper than 0.1 eV were 0.3 off and the worst 1.2."}}, "run_times": {"this_property": ["Our DFT code, r²SCAN single point (8 atoms, 64 k-points): 8 s on 4 vCPUs (Intel Xeon).", "Our DFT code, HSE06 single point (8 atoms, 147 k-points): 2.0 min on 16 vCPUs (Intel Xeon).", "Our DFT code, HSE06 single point with band energies, 5 runs (8 atoms, 147 k-points): from 2.5 min (bands at 5 k-points) to 4.9 min (bands at 9 k-points) on 16 vCPUs (Intel Xeon), summing to 19 min.", "Our DFT code, r²SCAN single point with band energies (8 atoms, 147 k-points, bands at 4 k-points): 11 s on 4 vCPUs (Intel Xeon).", "Our DFT code, r²SCAN DFPT permittivity and Born charges with their ground state (8 atoms, 75 k-points): 5.6 min on 4 vCPUs (Intel Xeon).", "Our DFT code, r²SCAN DFPT Γ-point phonons with their ground state (8 atoms, 75 k-points): 6.2 min on 16 vCPUs (Intel Xeon).", "pydefect, finite-size charge corrections, 8 runs: 2 s each on 4 vCPUs, summing to 16 s.", "Its runs, timed or not, include those on the perfect crystal, and the semilocal search for the defect's structures."]}}